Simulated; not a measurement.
{"formula": "La2OSe2", "space_group": "Pnma", "property": "orbital make-up of the electronic states", "method": {"name": "r²SCAN+rVV10, with Löwdin's projections of the states", "program": "our DFT code", "known_error": "In our tests on 61 crystals, our DFT code and VASP agreed within 0.05 eV on a centre and 1 point on a share nine times in ten, but another choice of orbitals often changes a share by 10 to 60% of itself, and typically moves a centre by 0.1 eV, or by 0.3 for an early metal's d and 0.7 for a metal's p."}, "notes": ["Our DFT code projects the states on free atoms' orbitals, made orthogonal by Löwdin's method, and our own script averages over energy, so counts and shares are approximate.", "A shell's centre is the mean energy of the middle 80% of its filled states, over all its element's atoms, and its marks are the means around their 10% and 90% points. Its count includes its share of the bonds, so a formally empty shell has one too.", "What a shell has below the lowest energy that is counted, as in the 2s bands of N, O and F, is left out, so its count can be short.", "Energies are from the valence-band top, and states are counted down to −12 eV. A shell may have gaps between its marks, so its centre is a mean and needn't be a level. Weight in a distant band can pull a mark far out, and the centre too.", "The shares of the highest filled and the lowest empty state are means over any states that are degenerate with them. Those within 0.3 eV can differ, since a flatter band nearby can outweigh that state.", "The rest of the states lies in shells that aren't named, such as most elements' outer s, or in no orbital, as between the atoms. Most metals' empty p shells aren't projected on, so their neighbours' counts and shares take in part of that weight.", "The d shell of La is wide enough to take in part of the neighbours' states, so its weight in the filled states can be too high.", "The f shell of La is empty in the free atom, so its count is mixed in from other states, and its weight in the filled states depends much on the projection.", "r²SCAN puts the empty f levels of La too low, so their share of the lowest empty states can be too high.", "These states are calculated without spin–orbit coupling, which would split Se 4p.", "The remaining notes are on the crystal's structure and ground state.", "The gap in r²SCAN+rVV10 is typically 20 to 30% too narrow, by our tests."], "caution": "The crystal's structure or ground state is in some doubt; see the notes after the results.", "structure": {"cell": {"a": 16.381, "b": 4.173, "c": 7.355}, "sites": [["La", "4c", 0.0367, 0.25, 0.2003], ["La", "4c", 0.1686, 0.25, 0.7588], ["O", "4c", 0.0329, 0.25, 0.8697], ["Se", "4c", 0.3265, 0.25, 0.5463], ["Se", "4c", 0.3953, 0.25, 0.008]], "relaxed_in": "r²SCAN+rVV10", "starting_structure": "a calculated one from the Alexandria database"}, "values": {"filled_shells": {"La 5d": {"electrons_per_atom": 1.5, "centre_eV": -2.61, "lower_mark_eV": -8.0, "upper_mark_eV": -1.0}, "La 4f": {"electrons_per_atom": 0.2, "centre_eV": -1.61, "lower_mark_eV": -3.6, "upper_mark_eV": -0.5}, "O 2p": {"electrons_per_atom": 4.7, "centre_eV": -2.9, "lower_mark_eV": -3.5, "upper_mark_eV": -1.4}, "Se 4p": {"electrons_per_atom": 4.6, "centre_eV": -1.51, "lower_mark_eV": -2.7, "upper_mark_eV": -0.6}}, "shares_within_0.3_eV_of_the_valence_band_top_percent": {"Se 4p": 80, "La 5d": 6, "O 2p": 6, "La 4f": 5, "the rest": 3}, "shares_within_0.3_eV_of_the_conduction_band_bottom_percent": {"La 5d": 70, "La 4f": 15, "Se 4p": 8, "O 2p": 1, "the rest": 6}, "shares_of_the_highest_filled_state_percent": {"Se 4p": 85, "O 2p": 5, "La 4f": 5, "La 5d": 2, "the rest": 3}, "shares_of_the_lowest_empty_state_percent": {"La 5d": 74, "La 4f": 11, "Se 4p": 7, "O 2p": 1, "the rest": 7}}, "ground_state": {"method": "r²SCAN+rVV10", "program": "our DFT code", "energy_above_hull_meV_per_atom": 5, "magnetic_order": "none"}, "notes_on_the_results": {"notes": ["The remaining notes are on the crystal's structure and ground state.", "Another structure of this formula, one from the Materials Project in space group P2_1/c, lies 5 meV per atom below the crystal."]}, "run_times": {"this_property": ["Our DFT code, r²SCAN+rVV10 single point with density of states (20 atoms, 72 k-points, 416-point k-mesh for the density of states): 94 s on 16 vCPUs (AMD EPYC)."]}}